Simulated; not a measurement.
{"formula": "CsScH2As2O8", "space_group": "P-1", "property": "effective masses", "method": {"name": "r²SCAN without spin–orbit coupling or phonons, as the bare bands' conductivity masses, averaged over each edge's carriers at 300 K", "program": "The DFT code and BoltzTraP2 26.3.1", "known_error": "We have no test on bands as narrow as its holes', whose masses depend strongly on the functional, and whose real carriers often hop as small polarons, while in our tests the electrons' masses of 12 semiconductors were 8% off HSE06's."}, "notes": ["A carrier's mass is the harmonic mean over directions.", "The distance to the next band is the least at one k-point, among the states within 0.1 eV of the edge.", "A density-of-states mass gives the effective density of states at 300 K, and can lie under the conductivity mass where a band isn't parabolic.", "Values are capped at 50 mₑ. A heavier mass is only rough, and the interpolation's noise can make it far too light.", "Coordinates of k are in the reciprocal axes of the conventional cell.", "The remaining notes are on the crystal's structure and ground state.", "The gap in r²SCAN is typically 20 to 30% too narrow, by our tests."], "structure": {"cell": {"a": 7.513, "b": 9.413, "c": 10.084, "alpha": 65.41, "beta": 70.81, "gamma": 70.26}, "sites": [["Cs", "1a", 0, 0, 0], ["Cs", "2i", 0.1252, 0.1652, 0.5273], ["Sc", "1h", 0.5, 0.5, 0.5], ["Sc", "2i", 0.2952, 0.278, 0.0557], ["H", "2i", 0.1036, 0.7353, 0.7444], ["H", "2i", 0.2252, 0.5529, 0.2884], ["H", "2i", 0.4235, 0.9554, 0.7724], ["As", "2i", 0.0455, 0.4445, 0.7807], ["As", "2i", 0.4077, 0.649, 0.7845], ["As", "2i", 0.4184, 0.8775, 0.2327], ["O", "2i", 0.0658, 0.3692, 0.2145], ["O", "2i", 0.0957, 0.307, 0.9411], ["O", "2i", 0.1035, 0.63, 0.2616], ["O", "2i", 0.2091, 0.7903, 0.7174], ["O", "2i", 0.2403, 0.4565, 0.6404], ["O", "2i", 0.2429, 0.0485, 0.2071], ["O", "2i", 0.3248, 0.5104, 0.9396], ["O", "2i", 0.3502, 0.7357, 0.3933], ["O", "2i", 0.3856, 0.0743, 0.7506], ["O", "2i", 0.4374, 0.4248, 0.3482], ["O", "2i", 0.4803, 0.8187, 0.0854], ["O", "2i", 0.4886, 0.2359, 0.1885]], "relaxed_in": "r²SCAN", "starting_structure": "a measured one from the Crystallography Open Database"}, "values": {"electron_mass_mₑ": 0.58, "electron_masses_by_direction_mₑ": {"at 14° from [1−1−1]": 0.54, "at 14° from [1−11]": 0.58, "at 15° from [110]": 0.63}, "electron_density_of_states_mass_mₑ": 0.56, "effective_density_of_conduction_states_at_300_K_per_cm3": 1.1e+19, "conduction_bottom_at": "Γ", "distance_to_the_next_conduction_band_eV": 0.61, "hole_mass_mₑ": 31, "hole_masses_by_direction_mₑ": {"at 13° from the normal to the ac plane": 15, "at 16° from c": 39, "at 13° from a": "over 50"}, "hole_density_of_states_mass_mₑ": 18, "effective_density_of_valence_states_at_300_K_per_cm3": 2e+21, "valence_top_at": "near k = (0.23, −0.07, 0.52)", "distance_to_the_next_valence_band_eV": 0.0}, "ground_state": {"method": "r²SCAN", "program": "dft", "energy_above_hull_meV_per_atom": 0, "magnetic_order": "none"}, "notes_on_the_results": {"notes": ["Holes, whose edge lies at a point near k = (0.23, −0.07, 0.52): 15.3 mₑ at 13° from the normal to the ac plane, 39.3 at 16° from c and 160 at 13° from a, with a harmonic mean of 30.9. Their density-of-states mass, with all bands and valleys, is 18.3 mₑ. At the edge's own wavevector, the next band lies 0.04 eV lower. Among the states within 0.1 eV of the edge, that vertical distance falls to zero."]}, "run_times": {"this_property": ["r²SCAN single point with band energies, 6 runs (42 atoms, 3×3×3 k-mesh): from 10 s (bands at 1 k-point) to 88 s (bands at 320 k-points) on 16 vCPUs (AMD EPYC), summing to 5.0 min.", "BoltzTraP2, band interpolation and Boltzmann transport (42 atoms, 10 bands, 506 irreducible k-points): 8 s on 4 vCPUs (AMD EPYC).", "Together these used 81 vCPU-minutes."]}}